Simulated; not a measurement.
{"formula": "Pb5Ge3O11", "space_group": "P3", "property": "relaxed structure and ground state", "method": {"name": "optB88-vdW", "program": "VASP 6.6.1", "in_general": "The crystal is relaxed with density functional theory in VASP, a plane-wave PAW code, using optB88-vdW, a nonlocal van der Waals functional, with spin. DFT starts from a learned potential's guess (PET-MAD or PET-OMat) where that lies near the starting structure, and from the starting structure too where the guess goes far. A few collinear magnetic orders are tried wherever a moment survives, and the relaxation keeps the starting symmetry unless such an order lowers it. All this is at 0 K, for perfectly ordered crystals, without zero-point energy, spin–orbit coupling or a Hubbard U. VASP gives the energies, forces and stresses, and our own optimiser moves the atoms and the cell, with the stress corrected for the finite cutoff.", "caveats": ["Spin–orbit coupling, which is left out, may narrow this gap. In our tests on 186 insulators with lead, pooled over methods from PBE and r²SCAN to hybrids and G₀W₀, it took 0.3 eV off the gap in the median, and up to 1.4."]}, "values": {"volume_Å3_per_atom": 17.41, "density_g_per_cm3": 7.18, "formation_energy_eV_per_atom": -1.578, "band_gap_eV": 2.38, "least_direct_gap_eV": 2.45, "magnetic_order": "none"}, "structure": {"cell": {"a": 10.308, "c": 10.783}, "sites": [["Pb", "1a", 0, 0, 0], ["Pb", "1a", 0, 0, 0.3283], ["Pb", "1a", 0, 0, 0.6545], ["Pb", "1b", "1/3", "2/3", 0.3255], ["Pb", "1b", "1/3", "2/3", 0.6643], ["Pb", "1b", "1/3", "2/3", 0.9913], ["Pb", "3d", 0.3957, 0.066, 0.5105], ["Pb", "3d", 0.409, 0.0808, 0.1475], ["Pb", "3d", 0.4125, 0.3378, 0.8433], ["Ge", "3d", 0.0554, 0.7134, 0.1722], ["Ge", "3d", 0.0496, 0.3251, 0.8329], ["Ge", "3d", 0.0596, 0.7058, 0.4763], ["O", "3d", 0.0208, 0.6161, 0.3224], ["O", "3d", 0.081, 0.8363, 0.8641], ["O", "3d", 0.1504, 0.524, 0.8296], ["O", "3d", 0.1735, 0.427, 0.162], ["O", "3d", 0.1766, 0.1598, 0.49], ["O", "3d", 0.192, 0.1454, 0.1646], ["O", "3d", 0.1931, 0.4537, 0.481], ["O", "3d", 0.2915, 0.0514, 0.6951], ["O", "3d", 0.3564, 0.096, 0.9463], ["O", "3d", 0.432, 0.4215, 0.0609], ["O", "3d", 0.4379, 0.4254, 0.5883]], "relaxed_in": "optB88-vdW", "starting_structure": "a measured one from the Crystallography Open Database", "before_relaxation": {"space_group": "P3", "cell": {"a": 10.229, "c": 10.663}, "sites": [["Pb", "1a", 0, 0, 0], ["Pb", "1a", 0, 0, 0.3237], ["Pb", "1a", 0, 0, 0.6526], ["Pb", "1b", "1/3", "2/3", 0.3255], ["Pb", "1b", "1/3", "2/3", 0.6631], ["Pb", "1b", "1/3", "2/3", 0.9866], ["Pb", "3d", 0.3967, 0.0619, 0.5056], ["Pb", "3d", 0.4098, 0.0801, 0.1395], ["Pb", "3d", 0.4155, 0.3394, 0.8396], ["Ge", "3d", 0.0526, 0.715, 0.1665], ["Ge", "3d", 0.0536, 0.3258, 0.8255], ["Ge", "3d", 0.0627, 0.7098, 0.4707], ["O", "3d", 0.0218, 0.6218, 0.3171], ["O", "3d", 0.0808, 0.8297, 0.8602], ["O", "3d", 0.1507, 0.5223, 0.8276], ["O", "3d", 0.1659, 0.4175, 0.1643], ["O", "3d", 0.1685, 0.1623, 0.491], ["O", "3d", 0.1873, 0.1429, 0.1617], ["O", "3d", 0.1933, 0.4562, 0.4816], ["O", "3d", 0.2938, 0.0454, 0.6898], ["O", "3d", 0.3482, 0.0913, 0.9431], ["O", "3d", 0.425, 0.4213, 0.0585], ["O", "3d", 0.4408, 0.4292, 0.5841]]}}, "measured": ["Measured at 298 K: a = 10.229 Å and c = 10.663 Å (Baikie et al., Acta Crystallographica B, 2010; COD 2104666). The relaxed volume is 2.7% larger. In the measured cell, the relaxed fractional coordinates put every atom within 0.11 Å of its measured place."], "notes_on_the_results": {"notes": ["Relaxed Pb₅Ge₃O₁₁: space group P3, 57 atoms in the primitive cell, 17.41 Å³ per atom, 7.18 g/cm³", "Neighbours: Pb1 has 6 O (3 at 2.52 and 3 at 2.67 Å). Pb2 has 6 O (3 at 2.46 and 3 at 2.51 Å) [PbO₆ trigonal prism]. Pb3 and Pb6 have 6 O (3 at 2.45 to 2.49 and 3 at 2.81 to 2.85 Å) [3 more O at 3.17 to 3.25 Å]. Pb4 has 9 O (3 at 2.56, 3 at 2.80 and 3 at 3.00 Å). Pb5 has 6 O (3 at 2.47 and 3 at 2.76 Å) [3 more O at 3.27 Å]. Pb7 has 4 O (3 at 2.23 to 2.34 and 1 at 2.87 Å) [PbO₃ trigonal pyramid; 1 more O at 3.31 Å]. Pb8 has 4 O at 2.26 to 2.64 Å [PbO₄, all to one side, with angles of 78, 83, 95 and 161°]. Pb9 has 5 O at 2.25 to 2.86 Å [1 more O at 3.02 Å]. Ge1, Ge2 and Ge3 have 4 O at 1.75 to 1.84 Å [GeO₄ tetrahedron, angles 102 to 116°]. O1 has 2 Ge at 1.84 Å (126° apart) and 1 Pb at 3.00 Å. O2, O8 and O11 have 1 Ge at 1.76 to 1.78 Å and 2 Pb (1 at 2.23 to 2.33 and 1 at 2.67 to 2.86 Å). O3, O6 and O7 have 1 Ge at 1.76 to 1.79 Å and 3 Pb at 2.34 to 2.76 Å. O4 has 1 Ge at 1.78 Å and 3 Pb (1 at 2.29, 1 at 2.80 and 1 at 2.85 Å). O5 has 1 Ge at 1.75 Å and 3 Pb (1 at 2.46, 1 at 2.49 and 1 at 2.87 Å). O9 and O10 have 1 Ge at 1.77 to 1.79 Å and 2 Pb at 2.26 to 2.52 Å. The shortest Ge–Ge distance is 3.28 Å, Pb–Ge 3.44 Å and Pb–Pb 3.52 Å.", "Formation energy: −1.578 eV per atom, from fcc Pb (space group Fm-3m), Ge (space group Fd-3m) and O₂ molecules.", "Magnetism: no moments survive from a start with parallel spins.", "Band gap (optB88-vdW): 2.38 eV, indirect, from A to L. The least direct gap is 2.45 eV, at L. Spin–orbit coupling, which is left out, may narrow this gap. In our tests on 186 insulators with lead, pooled over methods from PBE and r²SCAN to hybrids and G₀W₀, it took 0.3 eV off the gap in the median, and up to 1.4."]}, "run_times": {"this_calculation": ["The learned potential PET-MAD, first guess at the structure, which DFT may not use (57 atoms): 19 s on 4 vCPUs (Intel Xeon).", "VASP, optB88-vdW single point, 2 runs (57 atoms): 13 min (9 k-points, spin-polarised, light settings) and 17 min (3×3×3 k-mesh) on 32 vCPUs (Intel Xeon).", "The learned potential PET-OMat, finite-difference Hessian to precondition DFT's relaxation (57 atoms): 21 s on 4 vCPUs (Intel Xeon).", "VASP, optB88-vdW relaxation (57 atoms, 9 k-points, 5 steps): 36 min on 32 vCPUs (AMD EPYC).", "VASP, optB88-vdW single point with band energies (57 atoms, 12 k-points, bands at 30 k-points): 36 min on 32 vCPUs (AMD EPYC).", "Together these used 54 vCPU-hours."]}}